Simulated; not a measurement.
{"formula": "NbV2Ga4", "space_group": "I4/mmm", "property": "magnetic ordering temperature, exchange couplings and magnons", "method": {"name": "r²SCAN linear response, with a classical Monte Carlo", "program": "The DFT code and UppASD 6.0.2"}, "notes": ["The spins are turned slightly, with all the electrons free to relax, and the energy is mapped on E = −Σ J e·e over pairs of unit vectors, so a positive J favours parallel spins.", "The Curie–Weiss temperature is much rougher than an ordering temperature, and can have the wrong sign where couplings compete.", "A coupling's neighbours are the number of such pairs that an atom of its first site has, on average."], "caution": "Some of these results are doubtful; see the notes after them.", "structure": {"cell": {"a": 6.37, "c": 5.167}, "sites": [["Nb", "2a", 0, 0, 0], ["V", "4d", 0, 0.5, 0.25], ["Ga", "8h", 0.3016, 0.3016, 0]], "relaxed_in": "r²SCAN", "starting_structure": "a calculated one from the Alexandria database"}, "values": {"neel_temperature_K": 1030, "mean_field_temperature_K": 1470, "curie_weiss_temperature_K": -646, "model_keeps_the_order": true, "magnon_bandwidth_meV": 625, "fastest_magnon_speed_km_per_s": 170, "slowest_magnon_speed_km_per_s": 110, "mean_spins_with_what_they_induce_μB": {"V": 1.65}, "chief_couplings": [{"pair": "V–V", "distance_Å": 2.58, "neighbours": 2, "spins": "opposed", "J_meV": -100.6}, {"pair": "V–V", "distance_Å": 4.5, "neighbours": 4, "spins": "parallel", "J_meV": 24.5}, {"pair": "V–V", "distance_Å": 5.17, "neighbours": 2, "spins": "parallel", "J_meV": 12.2}, {"pair": "V–V", "distance_Å": 5.19, "neighbours": 8, "spins": "opposed", "J_meV": -7.7}, {"pair": "V–V", "distance_Å": 6.85, "neighbours": 8, "spins": "parallel", "J_meV": -1.4}, {"pair": "V–V", "distance_Å": 6.87, "neighbours": 4, "spins": "opposed", "J_meV": 2.3}, {"pair": "V–V", "distance_Å": 6.87, "neighbours": 4, "spins": "opposed", "J_meV": -1.7}]}, "ground_state": {"method": "r²SCAN", "program": "dft", "energy_above_hull_meV_per_atom": 0, "magnetic_order": "antiferromagnetic"}, "notes_on_the_results": {"notes": ["The state that began with all its spins parallel has lost its moments, and lies 128 meV per spin above this order in r²SCAN, which is far less than parallel spins do in the model. So its spins don't follow the model, and none of these values can be relied on.", "In this calculation it is a metal.", "All of one atom's couplings add up to: V +379 meV. In such a sum each counts as positive where it favours this order. The model fades them out between 12 and 24 Å, and each sum is of the faded ones, though the chief couplings are given whole. In the model, parallel spins lie 273 meV per spin above this order, with the structure held.", "In the model this order is stable against every small turn, so no spiral, canting or other order lies lower.", "The magnons are from linear spin-wave theory without anisotropy. The higher magnons would be broadened by the electrons' spin flips.", "The response is on a k-mesh of 432 points, with a smearing of 0.1 eV.", "A metal's distant couplings converge slowly. In our test on 142 metals of up to 16 atoms, by the force theorem, a k-mesh 1.5 times as fine, with the couplings faded out by 36 Å, changed the mean-field temperature by a median 1%. It changed those stiffnesses and magnon speeds that we would give as values by a median 3%, and one in ten by over 14%, and it reversed the order's stability against small turns in 9 of the metals.", "The remaining notes are on the crystal's structure and ground state.", "Only some starts reach its moments, and DFT often gives such a metal moments that the real one lacks, so this one's may not be real."]}, "run_times": {"this_property": ["r²SCAN single point (14 atoms, 72 k-points, spin-polarised, light settings): 15 s on 4 vCPUs (AMD EPYC).", "r²SCAN single point with exchange couplings (14 atoms, 432 k-points, spin-polarised): 9.8 min on 8 vCPUs (Intel Xeon).", "UppASD, classical Heisenberg Monte Carlo temperature scan with the model's ground state and spin waves (4 spins and 2,212 couplings per cell, supercells of some thousands of spins): 3.8 min on 4 vCPUs (AMD EPYC).", "Together these used 94 vCPU-minutes."]}}